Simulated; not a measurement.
{"formula": "VCrAl", "space_group": "I4mm", "property": "refractive index and optical absorption", "method": {"name": "r²SCAN by independent particles, moved to HSE06's gap, without excitons, local fields, phonons or spin–orbit coupling", "program": "dft", "known_error": "We have no test on magnets, and in our tests on 54 other crystals with direct gaps over 1.2 eV, it missed the refractive index measured below the gap by 3% on average."}, "notes": ["HSE06 can open a false gap in a magnetic chalcogenide, pnictide or intermetallic compound of V, Cr, Fe, Co or Ni that is really a metal, or make a real gap far too wide: in one of our tests three times the measured one.", "The onsets share the error of HSE06's gap. In our tests on 44 magnetic insulators of 3d metals, HSE06 missed the measured gap, mostly an edge of absorption, by 0.7 eV on average, and was usually too wide.", "Coordinates of k are in the reciprocal axes of the conventional cell.", "The remaining notes are on the crystal's structure and ground state.", "r²SCAN puts the magnetic metals Cr, Fe and Co too low in energy beside many of their compounds, so one that has been made can seem unstable, most of all where that element is among its competing phases.", "r²SCAN can choose the wrong magnetic order, or give one to a crystal that really has none."], "caution": "Some of these results are doubtful; see the notes after them.", "values": {"refractive_index_at_long_wavelengths": 4.58, "electronic_permittivity": 21.0, "refractive_index_at_589_nm": 5.12, "refractive_index_at_589_nm_by_polarisation": {"across c": 4.96, "along c": 5.64}, "birefringence_at_long_wavelengths": 0.292, "birefringence_at_589_nm": 0.672, "abbe_number": null, "onset_of_direct_absorption_at_1_per_μm_eV": 1.12, "onset_above_band_gap_eV": 0.26, "onset_of_direct_absorption_at_10_per_μm_eV": 1.68, "direct_absorption_at_589_nm_per_μm": 36, "efficiency_of_an_ideal_solar_cell_0.5_μm_thick_by_direct_absorption_percent": 22.8}, "structure": {"cell": {"a": 3.125, "c": 8.598}, "sites": [["V", "2a", 0, 0, 0], ["Cr", "2a", 0, 0, 0.358], ["Al", "2a", 0, 0, 0.6826]], "relaxed_in": "r²SCAN", "starting_structure": "a calculated one from the Open Quantum Materials Database"}, "ground_state": {"method": "r²SCAN", "program": "dft", "energy_above_hull_meV_per_atom": 14, "magnetic_order": "ferrimagnetic"}, "notes_on_the_results": {"notes": ["Every transition is moved up by 0.78 eV, which makes the least direct gap 1.12 eV, as in HSE06. The band gap in HSE06 is 0.86 eV, and without a phonon or the flip of a spin nothing is absorbed between the two.", "The transition across r²SCAN's least direct gap, at a point near k = (0.42, 0.42, 0), is weak: its Kane energy 2|p|²/m is 0.55 eV, as a mean over polarisations (0.64 across c and 0.38 along c). The first transition at that point whose mean Kane energy is 1 eV or more lies 2.05 eV higher.", "Up to 8 eV, the mean ε₂, smoothed by 0.1 eV, has peaks of 26 at 2.5 eV and 27 at 3.1 eV.", "Light of 589 nm lies above the direct gap, so the index there is the real part of a complex one, which we haven't tested and which can change fast with the wavelength. The mean index doesn't rise from 656 nm to 486, where it is 5.63 and 5.10, so it has no Abbe number.", "Sunlight (AM1.5G) offers 52.2 mA/cm² above the band gap of 0.86 eV, of which a film 500 nm thick on a mirror, with no reflection at its front, absorbs 43.6 by direct transitions. With only the radiative loss of a perfect absorber with that gap, a film's efficiency would be 22.8%. That is as uncertain as the absorption near the edge.", "The shift exceeds the gap that it corrects, so the strength of the absorption near the edge is uncertain. Where that absorption is strong, the index is uncertain too, even at long wavelengths. In a magnet one shift for all transitions is crude, and those within an ion's own shell, which colour many such crystals, are missing.", "The remaining notes are on the crystal's structure and ground state.", "Calculated moments can open a gap as narrow as this crystal's in one that is really a metal, as r²SCAN's do in TaSe₂, though a real gap may also be wider."]}, "run_times": {"this_property": ["HSE06 single point with band energies (3 atoms, 147 k-points, bands at 9 k-points, spin-polarised): 11 s on 16 vCPUs (AMD EPYC).", "HSE06 single point (3 atoms, 147 k-points, spin-polarised): 8 s on 16 vCPUs (AMD EPYC).", "r²SCAN single point with independent-particle optics (3 atoms, 864 k-points, 35 bands, k·p interpolation between the k-points, spin-polarised): 29 s on 4 vCPUs (AMD EPYC).", "r²SCAN single point with independent-particle optics (3 atoms, 864 k-points, 1 k-point for the optics, 15 empty bands, spin-polarised): 32 s on 4 vCPUs (AMD EPYC).", "Together these used 9.1 vCPU-minutes."]}}